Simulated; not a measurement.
{"formula": "YMoN3", "space_group": "P2_1/m", "property": "dielectric response", "method": {"name": "r²SCAN perturbation theory, at 0 K", "program": "dft"}, "notes": ["The indices and the reflectance, at normal incidence, hold well below the gap and above the vibrations, and the polarisability is by Clausius and Mossotti's relation. A single permittivity is a mean over directions, and the single index and the reflectance follow from the mean electronic permittivity. The principal indices are listed lowest first, and the birefringence is their spread.", "Tensors have x along a and y in the plane of a and b, and a Born tensor is that of the atom at its site's listed position, with a row for each direction of the field. An element's sites are numbered in the structure's order.", "The listed frequencies are harmonic, at Γ and transverse, with each degenerate set given once. Stability away from Γ wasn't calculated.", "The remaining notes are on the crystal's structure and ground state.", "The gap in r²SCAN is typically 20 to 30% too narrow, by our tests."], "caution": "Some of these results are doubtful; see the notes after them.", "structure": {"cell": {"a": 5.565, "b": 3.661, "c": 8.011, "beta": 109.86}, "sites": [["Y", "2e", 0.2186, 0.25, 0.1839], ["Mo", "2e", 0.1603, 0.25, 0.6749], ["N", "2e", 0.0766, 0.25, 0.8789], ["N", "2e", 0.497, 0.25, 0.7317], ["N", "2e", 0.9938, 0.25, 0.3905]], "relaxed_in": "r²SCAN", "starting_structure": "a calculated one from the Alexandria database"}, "values": {"static_permittivity": 20.1, "electronic_permittivity": 7.29, "ionic_permittivity": 12.8, "refractive_index": 2.7, "principal_refractive_indices": [2.545, 2.768, 2.779], "birefringence": 0.234, "reflectance_below_the_gap": 0.211, "electronic_polarisability_Å3_per_formula_unit": 12.4, "static_permittivity_tensor": [[18.3, 0, -3.6], [0, 25.5, 0], [-3.6, 0, 16.4]], "electronic_permittivity_tensor": [[6.99, 0, -0.61], [0, 7.66, 0], [-0.61, 0, 7.21]], "born_charges_e": [{"site": "Y", "mean": 4.26, "tensor": [[4.87, 0, 0.24], [0, 3.92, 0], [-0.62, 0, 3.99]]}, {"site": "Mo", "mean": 5.32, "tensor": [[4.47, 0, -1.02], [0, 6.58, 0], [-0.68, 0, 4.91]]}, {"site": "N1", "mean": -3.56, "tensor": [[-3.18, 0, 1.62], [0, -2.83, 0], [2.11, 0, -4.68]]}, {"site": "N2", "mean": -2.71, "tensor": [[-5.09, 0, -1.27], [0, -1.98, 0], [-0.85, 0, -1.08]]}, {"site": "N3", "mean": -3.3, "tensor": [[-1.07, 0, 0.42], [0, -5.69, 0], [0.04, 0, -3.15]]}], "infrared_active_frequencies_cm-1": [161, 170, 234, 266, 308, 381, 382, 503, 554, 559, 769, 903], "permittivity_that_each_adds": [0.01, 1.02, 2.41, 0.25, 4.54, 0.36, 0.33, 0.77, 1.06, 1.04, 0.58, 0.39], "other_optical_frequencies_cm-1": [80, 84, 166, 180, 204, 227, 313, 378, 385, 423, 451, 601, 725, 766, 953], "highest_polar_longitudinal_frequency_cm-1": 998}, "ground_state": {"method": "r²SCAN", "program": "dft", "energy_above_hull_meV_per_atom": 17, "magnetic_order": "none"}, "notes_on_the_results": {"notes": ["The k-mesh may be coarse for the vibrations. It wasn't refined further, since a small error in their forces would change the static permittivity by under 4%.", "Of the 12.8 that the ions add to the mean permittivity, 4.54 comes from the vibration at 308 cm⁻¹ (kinetic energy 90% N), 2.41 from that at 234 cm⁻¹ (52% Y, 30% N and 18% Mo) and 1.06 from that at 554 cm⁻¹ (82% N and 17% Mo). The lowest vibration that adds 0.1 or more is at 170 cm⁻¹ (48% Y, 29% N and 22% Mo), and adds 1.02. The polar vibrations' mean frequency, weighted by what each adds and taken over inverse squares, is 295 cm⁻¹.", "The lowest optical vibration's kinetic energy is 69% Mo and 23% Y, and the highest one's 93% N.", "The structure's symmetry forbids piezoelectricity.", "The remaining notes are on the crystal's structure and ground state.", "The crystal lies 17 meV per atom above another structure of this formula, one from the Materials Project in space group C2/c."], "on_the_method": {"known_error": "In our tests against measurements, in r²SCAN, electronic permittivities over 5, in transition metals' compounds, were typically 16% too high (12 crystals), and static ones from 20 to 40 were 16% off (20, mostly measured at room temperature)."}}, "run_times": {"this_property": ["r²SCAN DFPT Γ-point phonons, permittivity and Born charges with their ground state (10 atoms, 96 k-points, further k-points of its own for the field's response): 28 s on 16 vCPUs (AMD EPYC)."]}}